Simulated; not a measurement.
{"formula": "Rb2Zn5As4", "space_group": "Cmcm", "property": "band gap under pressure", "method": {"name": "r²SCAN, from cells of slightly less and more volume with the shape and atoms relaxed, at 0 K", "program": "dft", "known_error": "In our tests of r²SCAN on nine mostly stiff crystals without moments, the gap's dE/d ln V was on average 1.0 eV from the measured one and its dE/dP 7 meV per GPa, though a soft crystal's error per GPa can be many times that."}, "caution": "Some of these results are doubtful; see the notes after them.", "structure": {"cell": {"a": 11.647, "b": 7.105, "c": 11.745}, "sites": [["Rb", "8e", 0.2174, 0, 0], ["Zn", "4c", 0, 0.0111, 0.25], ["Zn", "8f", 0, 0.344, 0.6082], ["Zn", "8g", 0.1442, 0.3845, 0.25], ["As", "8f", 0, 0.2819, 0.0999], ["As", "8g", 0.1559, 0.7583, 0.25]], "relaxed_in": "r²SCAN", "starting_structure": "a measured one from the Crystallography Open Database"}, "values": {"gap_slope_with_pressure_meV_per_GPa": 49.0, "gap_slope_with_log_volume_eV": -2.45, "least_direct_gap_slope_with_log_volume_eV": null, "hydrostatic_bulk_modulus_GPa": 50.0}, "ground_state": {"method": "r²SCAN", "program": "dft", "energy_above_hull_meV_per_atom": 4, "band_gap_eV": 0.56, "magnetic_order": "none"}, "notes_on_the_results": {"notes": ["With 2% less and more volume (steps of 0.02 in ln V), and the shape and atoms relaxed, the pressure changes by +1.05 and −0.95 GPa, which is a bulk modulus of 50.0 GPa. Each 1% of volume changes a by 0.27%, b by 0.44% and c by 0.30%.", "The r²SCAN gap changes by +50 meV when squeezed and by −48 meV when stretched, so dE/d ln V is −2.45 eV and dE/dP is 49.0 meV per GPa.", "The least direct gap changes by +80 meV when squeezed and by −93 meV when stretched. Those make no single slope. The squeezed side alone gives a dE/d ln V of −3.99 eV and the stretched side −4.64, and neither counts as a result.", "The remaining notes are on the crystal's structure and ground state.", "At its size, the gap in r²SCAN is typically 20 to 40% too narrow, by our tests, and can be under half the real one."]}, "run_times": {"this_property": ["r²SCAN relaxation in a fixed cell, 6 runs (22 atoms, 96 k-points): from 12 s (1 step) to 38 s (4 steps) on 16 vCPUs (Intel Xeon), summing to 2.9 min.", "r²SCAN single point with band energies, 3 runs (22 atoms, 48 k-points, bands at 26 k-points): 11 to 16 s each on 16 vCPUs (Intel Xeon), summing to 42 s.", "Together these used 57 vCPU-minutes."]}}